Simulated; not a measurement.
{"formula": "MgGa", "space_group": "I4_1/a", "property": "orbital make-up of the electronic states", "method": {"name": "r²SCAN, with Löwdin's projections of the states", "program": "our DFT code", "known_error": "In our tests on 61 crystals, our DFT code and VASP agreed within 0.05 eV on a centre and 1 point on a share nine times in ten, but another choice of orbitals often changes a share by 10 to 60% of itself, and typically moves a centre by 0.1 eV, or by 0.3 for an early metal's d and 0.7 for a metal's p."}, "notes": ["Our DFT code projects the states on free atoms' orbitals, made orthogonal by Löwdin's method, and our own script averages over energy, so counts and shares are approximate.", "A shell's centre is the mean energy of the middle 80% of its filled states, over all its element's atoms, and its marks are the means around their 10% and 90% points. Its count includes its share of the bonds, so a formally empty shell has one too.", "Energies are from the Fermi level, and states are counted down to −17 eV. A shell may have gaps between its marks, so its centre is a mean and needn't be a level. Weight in a distant band can pull a mark far out, and the centre too.", "Densities of states are of both spins, and are converged to about 5%, except beside narrow peaks and in dips. Those at the Fermi level are averaged over about 0.1 eV, so beside a steep edge they take in its tail.", "The rest of the states lies in shells that aren't named, such as most elements' outer s, or in no orbital, as between the atoms. Most metals' empty p shells aren't projected on, so their neighbours' counts and shares take in part of that weight.", "The remaining notes are on the crystal's structure and ground state.", "A real form can lie above another if it is made at high pressure or temperature. DFT can also misrank two forms, as r²SCAN puts rutile above anatase, and hcp Co above bcc."], "structure": {"origin_choice": 2, "cell": {"a": 10.531, "c": 5.474}, "sites": [["Mg", "16f", 0.072, 0.1188, 0.3917], ["Ga", "16f", 0.1085, 0.0514, 0.881]], "relaxed_in": "r²SCAN", "starting_structure": "a calculated one from the Materials Project"}, "values": {"filled_shells": {"Ga 4s": {"electrons_per_atom": 1.3, "centre_eV": -6.49, "lower_mark_eV": -9.5, "upper_mark_eV": -1.9}, "Ga 4p": {"electrons_per_atom": 2.9, "centre_eV": -3.12, "lower_mark_eV": -7.2, "upper_mark_eV": -0.6}}, "states_at_the_fermi_level_per_eV_per_atom": 0.31, "mean_states_per_eV_per_atom_in_ranges_from_the_fermi_level": {"−1.5 to 0 eV": 0.34, "−0.3 to 0 eV": 0.34, "0 to 0.3 eV": 0.23, "0 to 1.5 eV": 0.31}, "shares_at_the_fermi_level_percent": {"Ga 4p": 69, "Ga 4s": 11, "the rest": 21}, "states_at_the_fermi_level_per_eV_per_atom_of_its_element": {"Ga 4s": 0.064, "Ga 4p": 0.42}}, "ground_state": {"method": "r²SCAN", "program": "our DFT code", "energy_above_hull_meV_per_atom": 8, "magnetic_order": "none"}, "notes_on_the_results": {"notes": ["Within 1.5 eV of the Fermi level the density of states, per eV and atom and averaged over about 0.1 eV, is highest (0.40) at +1.25 eV. Within 1.5 eV of the Fermi level it is lowest (0.20) at +0.30 eV.", "The remaining notes are on the crystal's structure and ground state.", "The crystal lies 8 meV per atom above another structure of this formula, one built by analogy with a form of CaGa, in space group Cmcm."]}, "run_times": {"this_property": ["Our DFT code, r²SCAN single point with density of states (16 atoms, 7×7×7 k-mesh, 14×14×14 k-mesh for the density of states): 60 s on 16 vCPUs (AMD EPYC)."]}}